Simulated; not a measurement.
{"formula": "CsGdMnSe3", "space_group": "Cmcm", "property": "Bader charges", "method": {"name": "r²SCAN+rVV10, with Bader's analysis of the density", "program": "our DFT code", "known_error": "In our tests on over 100 crystals, our DFT code's and VASP's mean charges of an element differed by 0.01 e in the median, and by about 0.3 e at most, in perchlorates, where our DFT code's match a calculation with all the electrons."}, "notes": ["A Bader charge is not an oxidation state: in a salt it's usually smaller, and in an alloy it also counts how the atoms share the space.", "Our own script averages the atoms' charges, and gives any maximum of the density on a bond between two like atoms of a non-metal or metalloid to those atoms.", "The remaining notes are on the crystal's structure and ground state.", "Without a U, the gap in r²SCAN+rVV10 of a compound with moments on an open d shell can be several times too narrow.", "r²SCAN+rVV10 can choose the wrong magnetic order, or give one to a crystal that really has none."], "caution": "The crystal's structure or ground state is in some doubt; see the notes after the results.", "structure": {"cell": {"a": 4.205, "b": 15.741, "c": 11.109}, "sites": [["Cs", "4c", 0, 0.2605, 0.25], ["Gd", "4a", 0, 0, 0], ["Mn", "4c", 0, 0.5404, 0.25], ["Se", "4c", 0, 0.9473, 0.25], ["Se", "8f", 0, 0.3797, 0.5571]], "relaxed_in": "r²SCAN+rVV10", "starting_structure": "a measured one from the Crystallography Open Database"}, "values": {"mean_charges_e": {"Cs": 0.81, "Gd": 1.85, "Mn": 1.03, "Se": -1.23}, "mean_basin_volumes_Å3": {"Cs": 38.0, "Gd": 17.3, "Mn": 14.4, "Se": 38.0}}, "ground_state": {"method": "r²SCAN+rVV10", "program": "our DFT code", "energy_above_hull_meV_per_atom": 0, "magnetic_order": "antiferromagnetic"}, "notes_on_the_results": {"notes": ["The remaining notes are on the crystal's structure and ground state.", "In its magnetic order, a distortion shifts atoms by up to 0.01 Å, which is averaged out in the structure that is given."]}, "run_times": {"this_property": ["Our DFT code, r²SCAN+rVV10 single point with Bader charges (24 atoms, 60 k-points, spin-polarised): 2.4 min on 16 vCPUs (AMD EPYC)."]}}